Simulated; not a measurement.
{"formula": "NiNb2O6", "space_group": "P4_2/mnm", "property": "effective masses", "method": {"name": "r²SCAN+U without spin–orbit coupling or phonons, as the bare bands' conductivity masses, averaged over each edge's carriers at 300 K", "program": "The DFT code and BoltzTraP2 26.3.1", "known_error": "We have no test on magnets, whose masses depend strongly on the functional and the U."}, "notes": ["A carrier's mass is the harmonic mean over directions.", "The distance to the next band is the least at one k-point, among the states within 0.1 eV of the edge.", "The masses are averaged over magnetic domains.", "The moments are held in their order, which a real crystal may have lost at 300 K. Another order, even of nearly the same energy, can halve or double a heavy mass.", "These masses can depend strongly on the U, and with the same U two codes differed by a quarter in one of our tests. Real carriers in such a crystal may hop as small polarons, which are left out.", "The remaining notes are on the crystal's structure and ground state.", "In our tests on oxides of divalent Mn or Ni, the gap in r²SCAN with a U was mostly too narrow, by up to 1.8 eV.", "r²SCAN+U can choose the wrong magnetic order, or give one to a crystal that really has none."], "values": {"electron_mass_mₑ": 2.1, "electron_masses_by_direction_mₑ": {"in the ab plane": 4.3, "along c": 1.0}, "electron_density_of_states_mass_mₑ": 3.5, "effective_density_of_conduction_states_at_300_K_per_cm3": 1.6e+20, "distance_to_the_next_conduction_band_of_its_spin_eV": 0.01, "hole_mass_mₑ": 2.2, "hole_masses_by_direction_mₑ": {"in the ab plane": 2.0, "along c": 2.6}, "hole_density_of_states_mass_mₑ": 2.1, "effective_density_of_valence_states_at_300_K_per_cm3": 7.5e+19, "distance_to_the_next_valence_band_of_its_spin_eV": 0.06}, "structure": {"cell": {"a": 4.733, "c": 9.098}, "sites": [["Ni", "2a", 0, 0, 0], ["Nb", "4e", 0, 0, 0.3315], ["O", "4f", 0.3097, 0.3097, 0], ["O", "8j", 0.2976, 0.2976, 0.3262]], "relaxed_in": "r²SCAN+U (U = 2.4 eV on Ni)", "starting_structure": "a calculated one from the Materials Project"}, "ground_state": {"method": "r²SCAN+U", "program": "dft", "energy_above_hull_meV_per_atom": 30, "magnetic_order": "antiferromagnetic"}, "notes_on_the_results": {"notes": ["The magnetic cell is twice as large as the crystal's primitive cell. That folds the bands, so the next band can be the same one, brought from another wavevector.", "The remaining notes are on the crystal's structure and ground state.", "The crystal lies 30 meV per atom above another structure of this formula, a measured one (COD 2002316) in space group Pbcn."]}, "run_times": {"this_property": ["r²SCAN+U single point with band energies, 8 runs (36 atoms, 96 k-points, spin-polarised): from 60 s (bands at 4 k-points) to 4.6 min (bands at 251 k-points) on 16 vCPUs (AMD EPYC), summing to 23 min.", "BoltzTraP2, band interpolation and Boltzmann transport (36 atoms, 20 bands, 453 irreducible k-points): 18 s on 4 vCPUs (AMD EPYC).", "Together these used 6.2 vCPU-hours."]}}